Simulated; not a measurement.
{"formula": "Rb2Al2O(OH)6", "space_group": "Aea2", "property": "spin–orbit splittings at the band edges", "method": {"name": "r²SCAN with spin–orbit coupling", "program": "dft", "known_error": "In our tests on 11 semiconductors with no atom heavier than tellurium, r²SCAN's split-off energies were typically 5% under the measured ones (in Carrier and Wei, arXiv:cond-mat/0403409), while its gaps are usually too narrow, and its spin splittings have had only one test against measurement (Sakano et al., arXiv:1205.3005)."}, "notes": ["The bands, and so the gap, were made self-consistent with spin–orbit coupling, with no atom moved.", "The remaining notes are on the crystal's structure and ground state.", "The gap in r²SCAN is typically 20 to 30% too narrow, by our tests."], "structure": {"cell": {"a": 10.306, "b": 7.663, "c": 10.237}, "sites": [["Rb", "8b", 0.2016, 0.0274, 0], ["Al", "8b", -0.0003, 0.2914, 0.2349], ["O", "4a", 0, 0, 0.7972], ["O", "8b", 0.0517, 0.2249, 0.5708], ["O", "8b", 0.1153, 0.3324, 0.8263], ["O", "8b", 0.1496, 0.1817, 0.251], ["H", "8b", -0.0002, 0.3195, 0.9993], ["H", "8b", 0.123, 0.4552, 0.8008], ["H", "8b", 0.2294, 0.2431, 0.274]], "relaxed_in": "r²SCAN", "starting_structure": "a calculated one from the Open Quantum Materials Database"}, "values": {"r²SCAN_gap_without_the_coupling_eV": 5.18, "r²SCAN_gap_with_the_coupling_eV": 5.18, "valence_top_at": "Γ", "conduction_bottom_at": "Γ", "valence_spin_splitting_meV": 0, "valence_spin_splitting_coefficient_α_eV_Å": "under 0.05", "conduction_spin_splitting_meV": 0, "conduction_spin_splitting_coefficient_α_eV_Å": "under 0.05"}, "ground_state": {"method": "r²SCAN", "program": "dft", "energy_above_hull_meV_per_atom": 0, "magnetic_order": "none"}, "notes_on_the_results": {"notes": ["Without the coupling, neither edge is a threefold level that lies clear of the other bands, so no split-off energy is given.", "Spins at the valence edge: the band's two branches lie within 1 meV of each other. Near Γ they have no splitting that is linear in k, or one with a coefficient under 0.05 eV Å. The fit gives about 0.006, which is too small to be resolved here.", "Spins at the conduction edge: the band's two branches lie within 1 meV of each other. Near Γ they have no splitting that is linear in k, or one with a coefficient under 0.05 eV Å."]}, "run_times": {"this_property": ["r²SCAN+SOC single point with band energies (34 atoms, 32 k-points, with a search for the band edges over many further k-points): 3.8 min on 16 vCPUs (Intel Xeon)."]}}